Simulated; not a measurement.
{"property": "hyperfine couplings of a paramagnetic defect, as ESR and ENDOR would see them", "host": "wurtzite AlN", "formula": "AlN", "defect": "Ge on a site of Al next to Li on a site of Al", "symbol": "Ge_Al–Li_Al", "charge": 0, "spin_S": "1/2", "method": "Every coupling is calculated by DFT, and not measured, in the plane-wave PAW program VASP 6.6.1 (a patched build), with the tensors as in Szász, Hornos, Marsman and Gali (Phys. Rev. B 88, 075202). Each is under its method's name: the screened hybrid HSE06; DD-PBE0, an unscreened hybrid with a share of 1/ε∞ = 0.236 of exact exchange (with ε∞ from r²SCAN in our DFT code); the meta-GGA r²SCAN; or the GGA PBEsol. With less exact exchange a trapped carrier tends to spread further. The cell has 160 sites, on r²SCAN's lattice from our DFT code, with the Γ point alone, a cutoff of 435 eV and the PAW files Al_GW, Ge_d_GW, Li_sv_GW and N. The starting structure and the spin came from an earlier search over sites, shapes and spins, in r²SCAN and HSE06 in our DFT code. HSE06 relaxed it at that spin, aiming at forces under 0.05 eV/Å. Each method was then made self-consistent at that one structure and spin, from HSE06's orbitals. To show the one k-point's error, which is probably smaller in the hybrids, PBEsol was also run on a 2×2×2 Monkhorst–Pack mesh. The contact term includes VASP's perturbative term for the core's polarisation at N, which VASP finds with a GGA's potential in every method. It leaves out the frozen core's polarisation at Al and Ge. The calculation is scalar-relativistic, with no spin–orbit coupling, and so has no g shift and no orbital term. It has no vibrations either. Nuclear spins, moments and abundances are from EasySpin's table, after Stone (IAEA INDC(NDS)-0658 and 0650).", "lab_check": "For nuclei other than transition-metal guests' own, the method passed its check against 73 measured couplings of 45 centres: HSE06's median error in a coupling's size was 7%, with 65 within 30%. DD-PBE0's was 7%, r²SCAN's 10% and PBEsol's 19%. HSE06's median error in 16 measured quadrupole couplings' sizes was 8%, and 58 of 71 centres had the point group of their source's model. Signs weren't checked, and many of the measured values were read from abstracts or from others' tables. Another 8 measured centres have no finished calculation.", "known_error": "In tests in HSE06 on a few centres, the largest coupling of the atom with the most spin changed by up to 7% in a cell twice as large (5 centres, in SiC, AlN, Si₃N₄ and HfO₂), by up to 3% with a higher cutoff and finer grids (9 centres), and by under 1% when relaxed further (10). In the first two of those tests, weaker couplings changed by up to 11% and 6%. All of those were at the Γ point. For five more centres in smaller cells of InGaZnO₄, In₂O₃ and ZnO, three of them at a mean-value point, the higher cutoff and finer grids changed none by over 4%. In narrower gaps the spin reaches further, and the errors are larger: for Se⁺ in Si, in PBEsol, 512 sites on a mesh changed the nearest Si's coupling by about 20%, and a weaker one by over a factor of two. Each PAW file was tested on a few small radicals or free ions, against all-electron X2C in PySCF in the same functional, with the coupling's operator by our own code. Each isotope below has VASP's error in a for the worst test with s-like spin, and for the worst with pure p or d spin, whose a comes from polarisation alone, where there was such a test. Those errors are percentages of the all-electron HSE06 value, and a positive one lies on the side away from zero. With p or d spin, much of r²SCAN's and PBEsol's difference from HSE06 in a is this error in the core's treatment, so b and the atoms' spins compare the functionals more fairly. The field gradients weren't tested in that way. Quadrupole couplings of B, Zn, Ga, Ge and In may be somewhat off. Searching 61 defects again, with three times the random moves, found a lower state at 7 of their 183 stable charges (4%).", "definitions": "Couplings are for H = S·A·I, with the state's whole spin S, and include the sign of the isotope's magnetic moment. The isotropic part a is the contact term. The axial part b is half of the dipolar principal value of largest size, so an axial tensor has a + 2b along its axis and a − b across it. At g = 2, 28.0 MHz splits a line by 1 mT. Vzz is the electric field gradient's principal value of largest size, and η is |Vxx − Vyy|/|Vzz|. In the methods other than HSE06, b and Vzz are from the principal values whose axes lie nearest to HSE06's. An atom's spin is the net spin, in electrons, of all the space that is nearer to it than to any other atom, so a vacancy's is shared among its neighbours. The parts by angular momentum are those within its PAW sphere, which misses much of a diffuse orbital and can take in some of a neighbour's. Places are in Å from the defect's middle. They and the axes are in the Cartesian frame of the primitive cell below. A small v is a vacancy.", "notes": ["The quadrupole coupling of Al may be somewhat too small, through its PAW file.", "The quadrupole coupling of Li may be somewhat too large. "], "structure_in_HSE06": {"in_words": "One Ge lies on a 4-fold site of Al, with 4 N at 1.82 to 1.89 Å. One Li lies on a 4-fold site of Al, with 4 N at 1.94 to 2.33 Å. Those two atoms are 2.90 Å apart.", "atoms_as_element_x_y_z_spin": ["Ge -0.79 0.46 -1.13 0.00", "Li 0.79 -0.46 1.13 0.02", "N -0.89 0.52 0.69 0.01", "N 0.75 -0.43 -1.75 0.00", "N -2.32 -0.44 -1.77 0.00", "N -0.78 2.23 -1.77 0.00", "N 2.42 0.51 0.72 0.03", "N 0.77 -2.36 0.72 0.03", "N 0.77 -0.45 3.46 0.75"]}, "spin_on_all_atoms_by_element": {"HSE06": {"Al": 0.0, "Ge": 0.0, "Li": 0.02, "N": 0.98}, "DD-PBE0": {"Al": 0.0, "Ge": 0.0, "Li": 0.02, "N": 0.97}, "r²SCAN": {"Al": 0.0, "Ge": 0.0, "Li": 0.02, "N": 0.98}, "PBEsol": {"Al": 0.02, "Ge": 0.0, "Li": 0.02, "N": 0.96}, "PBEsol on the mesh": {"Al": 0.02, "Ge": 0.0, "Li": 0.02, "N": 0.96}}, "isotopes": {"⁷Li": {"I": "3/2", "γ/2π_MHz/T": 16.548, "Q_barn": -0.04, "natural_abundance_percent": 92.41, "tests_on_radicals": {"with s-like spin": {"all_electron_a_in_HSE06_MHz": 385, "VASP's_error_percent": {"HSE06": -5, "r²SCAN": -7, "PBEsol": -4}}}}, "⁷³Ge": {"I": "9/2", "γ/2π_MHz/T": -1.49, "Q_barn": -0.19, "natural_abundance_percent": 7.73, "tests_on_radicals": {"with s-like spin": {"all_electron_a_in_HSE06_MHz": -209, "VASP's_error_percent": {"HSE06": -3, "r²SCAN": -4, "PBEsol": 0}}, "with pure p spin": {"all_electron_a_in_HSE06_MHz": -60.2, "VASP's_error_percent": {"HSE06": -12, "r²SCAN": -18, "PBEsol": 1}}, "VASP's_error_in_b_in_HSE06_percent": -1}}, "¹⁴N": {"I": "1", "γ/2π_MHz/T": 3.078, "Q_barn": 0.02044, "natural_abundance_percent": 99.632, "tests_on_radicals": {"with s-like spin": {"all_electron_a_in_HSE06_MHz": 127, "VASP's_error_percent": {"HSE06": 2, "r²SCAN": 13, "PBEsol": 5}}, "with pure p spin": {"all_electron_a_in_HSE06_MHz": 26.2, "VASP's_error_percent": {"HSE06": 6, "r²SCAN": 67, "PBEsol": 22}}, "VASP's_error_in_b_in_HSE06_percent": 3}}, "²⁷Al": {"I": "5/2", "γ/2π_MHz/T": 11.103, "Q_barn": 0.1466, "natural_abundance_percent": 100.0, "tests_on_radicals": {"with s-like spin": {"all_electron_a_in_HSE06_MHz": 640, "VASP's_error_percent": {"HSE06": -1, "r²SCAN": -5, "PBEsol": 0}}, "with pure p spin": {"all_electron_a_in_HSE06_MHz": -118, "VASP's_error_percent": {"HSE06": 4, "r²SCAN": 11, "PBEsol": -4}}, "VASP's_error_in_b_in_HSE06_percent": 0}}}, "about_the_shells": "No symmetry was imposed on the runs. The approximate point group has those of the crystal's operations that keep the nearby atoms within 0.07 Å (0.2 Å in a flexible network, if its bonds match), and the main spins and their couplings within 15%, in HSE06 or on a mesh if one was run. Spins and tensors are averaged over it, since the supercell and its k-point often have less symmetry than the defect. Where they split like nuclei by more than that, the group found is too low. A shell is the nuclei of one element that lie about as far from the defect's middle and whose principal values match within about 5% of the largest, by symmetry or by chance. Its values are their mean, and its place, neighbours and axis are those of one of them. Only the defect's own atoms, those with the most spin and the most strongly coupled are given, and none that lies nearly as close to the defect's image in the next cell. The values are for one frozen structure, whose spin can be gathered on fewer atoms than ESR finds. A real centre that hops or tunnels between like distortions shows their average, and one on another of the host's sites may differ.", "approximate_point_group": "Cs", "shells": [{"nucleus": "⁷Li", "count": 1, "role": "the defect's own", "place_Å": "0.79 -0.46 1.13", "from_the_nearest_atom_with_the_most_spin_Å": 2.33, "neighbours": "4 N at 1.94 to 2.33 Å", "spin_on_each_atom": {"HSE06": 0.024, "DD-PBE0": 0.024, "r²SCAN": 0.021, "PBEsol": 0.024, "PBEsol on the mesh": 0.024}, "spin_in_its_sphere_in_HSE06": {"s": -0.001, "p": 0.002}, "isotropic_a_MHz": {"HSE06": -6.94, "DD-PBE0": -6.96, "PBEsol": -2.59, "PBEsol on the mesh": -2.53}, "axial_b_MHz": {"HSE06": 2.86, "DD-PBE0": 2.84, "r²SCAN": 2.54, "PBEsol": 1.95, "PBEsol on the mesh": 1.98}, "principal_values_in_HSE06_MHz": [-9.94, -9.65, -1.23], "axis_of_b_in_HSE06": "-0.04 0.02 1.00", "quadrupole_coupling_eQVzz/h_MHz": {"HSE06": -0.4, "DD-PBE0": -0.4, "r²SCAN": -0.39, "PBEsol": -0.34, "PBEsol on the mesh": -0.34}, "η_in_HSE06": 0.17}, {"nucleus": "⁷³Ge", "count": 1, "role": "the defect's own", "place_Å": "-0.79 0.46 -1.13", "from_the_nearest_atom_with_the_most_spin_Å": 4.93, "neighbours": "4 N at 1.82 to 1.89 Å", "spin_on_each_atom": {"HSE06": 0.001, "DD-PBE0": 0.001, "r²SCAN": 0.001, "PBEsol": 0.001, "PBEsol on the mesh": 0.001}, "spin_in_its_sphere_in_HSE06": {"p": 0.001}, "isotropic_a_MHz": {"HSE06": -0.14, "DD-PBE0": -0.15, "r²SCAN": -0.13, "PBEsol": -0.19, "PBEsol on the mesh": -0.33}, "axial_b_MHz": {"HSE06": -0.11, "DD-PBE0": -0.11, "r²SCAN": -0.12, "PBEsol": -0.13, "PBEsol on the mesh": -0.13}, "principal_values_in_HSE06_MHz": [-0.36, -0.05, -0.02], "axis_of_b_in_HSE06": "-0.11 0.07 0.99", "quadrupole_coupling_eQVzz/h_MHz": {"HSE06": 22.1, "DD-PBE0": 22.0, "r²SCAN": 21.0, "PBEsol": 20.7, "PBEsol on the mesh": 20.9}, "η_in_HSE06": 0.27}, {"nucleus": "¹⁴N", "count": 1, "role": "the one with the most spin in HSE06", "place_Å": "0.77 -0.45 3.46", "neighbours": "3 Al at 1.89 Å and 1 Li at 2.33 Å", "spin_on_each_atom": {"HSE06": 0.748, "DD-PBE0": 0.745, "r²SCAN": 0.686, "PBEsol": 0.551, "PBEsol on the mesh": 0.559}, "spin_in_its_sphere_in_HSE06": {"s": 0.017, "p": 0.49}, "isotropic_a_MHz": {"HSE06": 21.5, "DD-PBE0": 20.9, "PBEsol": 13.6, "PBEsol on the mesh": 13.8}, "core's_part_of_a_in_HSE06_MHz": -34.5, "axial_b_MHz": {"HSE06": 35.0, "DD-PBE0": 34.9, "r²SCAN": 32.8, "PBEsol": 25.6, "PBEsol on the mesh": 26.0}, "principal_values_in_HSE06_MHz": [91.4, -13.5, -13.5], "axis_of_b_in_HSE06": "0.00 0.00 1.00", "quadrupole_coupling_eQVzz/h_MHz": {"HSE06": 5.47, "DD-PBE0": 5.46, "r²SCAN": 4.99, "PBEsol": 3.89, "PBEsol on the mesh": 3.94}, "η_in_HSE06": 0.0}, {"nucleus": "²⁷Al", "count": 1, "place_Å": "-0.83 0.48 3.82", "from_the_nearest_atom_with_the_most_spin_Å": 1.89, "neighbours": "4 N at 1.87 to 1.90 Å", "spin_on_each_atom": {"HSE06": -0.001, "DD-PBE0": -0.001, "r²SCAN": -0.003, "PBEsol": 0.002, "PBEsol on the mesh": 0.001}, "spin_in_its_sphere_in_HSE06": {"s": -0.003, "p": -0.005, "d": 0.004}, "isotropic_a_MHz": {"HSE06": -27.4, "DD-PBE0": -27.2, "r²SCAN": -26.3, "PBEsol": -19.6, "PBEsol on the mesh": -19.8}, "axial_b_MHz": {"HSE06": 1.09, "DD-PBE0": 1.1, "r²SCAN": 0.83, "PBEsol": 0.83, "PBEsol on the mesh": 0.86}, "principal_values_in_HSE06_MHz": [-28.9, -28.0, -25.2], "axis_of_b_in_HSE06": "0.87 -0.50 -0.03", "quadrupole_coupling_eQVzz/h_MHz": {"HSE06": 4.57, "DD-PBE0": 4.57, "r²SCAN": 4.29, "PBEsol": 4.19, "PBEsol on the mesh": 4.14}, "η_in_HSE06": 0.19}, {"nucleus": "²⁷Al", "count": 2, "place_Å": "0.77 -2.31 3.80", "from_the_nearest_atom_with_the_most_spin_Å": 1.89, "neighbours": "4 N at 1.87 to 1.91 Å", "spin_on_each_atom": {"HSE06": -0.003, "DD-PBE0": -0.003, "r²SCAN": -0.005, "PBEsol": -0.001, "PBEsol on the mesh": -0.001}, "spin_in_its_sphere_in_HSE06": {"s": -0.003, "p": -0.005, "d": 0.003}, "isotropic_a_MHz": {"HSE06": -27.0, "DD-PBE0": -26.8, "r²SCAN": -25.9, "PBEsol": -19.5, "PBEsol on the mesh": -19.7}, "axial_b_MHz": {"HSE06": 1.0, "DD-PBE0": 1.0, "r²SCAN": 0.72, "PBEsol": 0.69, "PBEsol on the mesh": 0.71}, "principal_values_in_HSE06_MHz": [-28.4, -27.6, -25.0], "axis_of_b_in_HSE06": "-0.01 1.00 -0.02", "quadrupole_coupling_eQVzz/h_MHz": {"HSE06": 5.47, "DD-PBE0": 5.48, "r²SCAN": 5.24, "PBEsol": 5.2, "PBEsol on the mesh": 5.18}, "η_in_HSE06": 0.39}, {"nucleus": "¹⁴N", "count": 2, "place_Å": "2.33 0.45 5.70", "from_the_nearest_atom_with_the_most_spin_Å": 2.88, "neighbours": "4 Al at 1.89 to 1.91 Å", "spin_on_each_atom": {"HSE06": 0.043, "DD-PBE0": 0.043, "r²SCAN": 0.047, "PBEsol": 0.05, "PBEsol on the mesh": 0.05}, "spin_in_its_sphere_in_HSE06": {"s": 0.002, "p": 0.032}, "isotropic_a_MHz": {"HSE06": 3.55, "DD-PBE0": 3.48, "r²SCAN": 4.32, "PBEsol": 2.31, "PBEsol on the mesh": 2.34}, "core's_part_of_a_in_HSE06_MHz": -2.33, "axial_b_MHz": {"HSE06": 2.51, "DD-PBE0": 2.52, "r²SCAN": 2.69, "PBEsol": 2.66, "PBEsol on the mesh": 2.64}, "principal_values_in_HSE06_MHz": [8.56, 1.06, 1.02], "axis_of_b_in_HSE06": "0.51 0.29 0.81", "quadrupole_coupling_eQVzz/h_MHz": {"HSE06": 0.2, "DD-PBE0": 0.2, "r²SCAN": 0.2, "PBEsol": 0.23, "PBEsol on the mesh": 0.2}, "η_in_HSE06": 0.45}, {"nucleus": "¹⁴N", "count": 1, "place_Å": "-0.79 0.45 5.71", "from_the_nearest_atom_with_the_most_spin_Å": 2.88, "neighbours": "4 Al at 1.89 to 1.90 Å", "spin_on_each_atom": {"HSE06": 0.043, "DD-PBE0": 0.043, "r²SCAN": 0.047, "PBEsol": 0.051, "PBEsol on the mesh": 0.05}, "spin_in_its_sphere_in_HSE06": {"s": 0.002, "p": 0.032}, "isotropic_a_MHz": {"HSE06": 3.46, "DD-PBE0": 3.4, "r²SCAN": 4.3, "PBEsol": 2.34, "PBEsol on the mesh": 2.29}, "core's_part_of_a_in_HSE06_MHz": -2.32, "axial_b_MHz": {"HSE06": 2.49, "DD-PBE0": 2.5, "r²SCAN": 2.7, "PBEsol": 2.7, "PBEsol on the mesh": 2.68}, "principal_values_in_HSE06_MHz": [8.45, 0.99, 0.95], "axis_of_b_in_HSE06": "-0.51 0.29 0.81", "quadrupole_coupling_eQVzz/h_MHz": {"HSE06": 0.19, "DD-PBE0": 0.19, "r²SCAN": 0.2, "PBEsol": 0.23, "PBEsol on the mesh": 0.19}, "η_in_HSE06": 0.27}, {"nucleus": "²⁷Al", "count": 1, "place_Å": "0.77 -0.45 6.28", "from_the_nearest_atom_with_the_most_spin_Å": 2.82, "neighbours": "4 N at 1.89 to 1.90 Å", "spin_on_each_atom": {"HSE06": -0.003, "DD-PBE0": -0.003, "r²SCAN": -0.003, "PBEsol": -0.001, "PBEsol on the mesh": -0.001}, "spin_in_its_sphere_in_HSE06": {"s": 0.001, "p": -0.002, "d": -0.001}, "isotropic_a_MHz": {"HSE06": 6.3, "DD-PBE0": 6.46, "r²SCAN": 6.51, "PBEsol": 7.0, "PBEsol on the mesh": 7.63}, "axial_b_MHz": {"HSE06": 0.39, "DD-PBE0": 0.39, "r²SCAN": 0.36, "PBEsol": 0.44, "PBEsol on the mesh": 0.45}, "principal_values_in_HSE06_MHz": [7.07, 5.91, 5.91], "axis_of_b_in_HSE06": "0.01 0.00 1.00", "quadrupole_coupling_eQVzz/h_MHz": {"HSE06": 1.7, "DD-PBE0": 1.71, "r²SCAN": 1.8, "PBEsol": 1.91, "PBEsol on the mesh": 1.88}, "η_in_HSE06": 0.02}], "agreement_between_methods": {"about": "Each is against HSE06. The overlap is 1 − Σ|s − s′|/Σ(|s| + |s′|) over all atoms, and is 1 where their spins are the same. The counts and the mean are over the shells above that have a principal value of 5 MHz or more in HSE06, and the mean is of the changes' sizes, in the principal value whose axis lies nearest to that of HSE06's largest. DD-PBE0 has nearly HSE06's share of exact exchange in this host, so their agreement is little test.", "DD-PBE0": {"overlap_of_the_atoms'_spins": 1.0, "shells_with_the_same_sign_of_a": "7 of 7", "same_strongest_shell": true, "mean_change_in_the_largest_principal_value_percent": 1}, "r²SCAN": {"overlap_of_the_atoms'_spins": 0.93, "shells_with_the_same_sign_of_a": "6 of 6", "same_strongest_shell": true, "mean_change_in_the_largest_principal_value_percent": 9}, "PBEsol": {"overlap_of_the_atoms'_spins": 0.81, "shells_with_the_same_sign_of_a": "7 of 7", "same_strongest_shell": true, "mean_change_in_the_largest_principal_value_percent": 24}}, "host_crystal": {"space_group": "P6_3mc", "primitive_cell_Å": ["3.1071 0.0000 0.0000", "-1.5536 2.6908 0.0000", "0.0000 0.0000 4.9789"], "supercell_matrix": [[-4, 0, 0], [1, -2, 2], [2, 5, 0]], "nearest_image_Å": 12.4}, "run_times": ["a rough start in PBEsol or PBEsol+U, an HSE06 relaxation, and the couplings in HSE06 and then in the three other methods, and in PBEsol on a mesh, in VASP (160 atoms): 3,825 s on 16 vCPUs (AMD EPYC)."]}